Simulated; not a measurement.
{"material": "amorphous Ti₄₅Zn₃₁Ba₁₅Ta₉ oxide", "nominal_atomic_percent": {"Ba": 5.8, "O": 61.32, "Ta": 3.48, "Ti": 17.41, "Zn": 11.99}, "how_its_cells_were_made": "The learned potential PET-MAD-S 1.6 cooled 6 melts of about 100 atoms (starting temperature 3100 to 3700 K) at 69 to 81 K/ps, with its pressure corrected to DFT's, to 45% of their starting temperature, and then to 300 K in a few ps. VASP, in r²SCAN+rVV10 without spin, then relaxed each glass's atoms and volume at 0 K. Springs kept the hot anions from pairing. So fast a quench leaves more disorder than a real glass has, and the composition may really crystallise or unmix.", "cell": "Number 5 of 6. One cell's values scatter about the glass's.", "atoms_in_the_cell": {"Ba": 6, "O": 62, "Ta": 4, "Ti": 17, "Zn": 12}, "structure": {"method": "A learned potential's quench, last relaxed in r²SCAN+rVV10 by our DFT code.", "cubic_cell_side_angstrom": 10.958, "positions_angstrom": {"Ba": [[1.39, 6.02, 1.13], [2.32, 4.77, 5.63], [10.02, 3.21, 3.49], [7.09, 10.74, 4.41], [3.07, 8.97, 5.94], [8.61, 2.02, 7.74]], "O": [[8.87, 2.43, 1.26], [5.06, 7.12, 7.66], [6.58, 7.94, 4.18], [7.69, 5.38, 10.61], [9.85, 0.99, 4.98], [9.84, 7.21, 9.76], [8.43, 3.57, 5.53], [3.0, 4.72, 2.75], [9.01, 10.14, 0.2], [6.19, 1.14, 2.45], [5.73, 3.63, 6.95], [1.05, 5.81, 9.38], [7.31, 2.97, 9.83], [2.4, 7.71, 8.17], [4.54, 2.16, 9.47], [5.96, 3.97, 1.3], [4.2, 0.38, 5.31], [1.49, 2.75, 4.14], [10.07, 3.26, 9.77], [5.18, 5.51, 9.96], [10.69, 3.88, 6.8], [1.61, 2.61, 8.88], [8.29, 10.41, 8.96], [4.91, 6.84, 1.77], [2.59, 0.63, 3.1], [3.33, 10.32, 0.6], [7.58, 7.94, 10.41], [1.24, 3.15, 1.33], [0.22, 8.75, 6.94], [1.43, 7.14, 4.95], [7.42, 6.71, 1.75], [10.46, 6.48, 7.19], [3.18, 2.3, 6.66], [5.84, 9.27, 6.25], [7.24, 5.83, 5.79], [7.62, 7.88, 7.35], [10.18, 9.08, 4.63], [10.68, 0.27, 7.9], [3.22, 10.76, 8.53], [5.88, 0.82, 7.47], [5.95, 4.47, 3.75], [1.41, 0.18, 5.85], [4.86, 9.6, 2.79], [3.96, 2.68, 4.15], [3.3, 5.06, 8.04], [5.91, 9.68, 9.05], [0.07, 0.68, 10.55], [9.79, 5.11, 0.9], [0.64, 9.09, 9.69], [3.4, 7.66, 10.54], [2.34, 8.36, 2.12], [8.51, 10.35, 6.51], [7.91, 9.36, 2.39], [4.11, 2.16, 1.63], [5.76, 9.21, 0.75], [10.89, 10.79, 2.33], [10.22, 7.64, 1.66], [4.47, 6.59, 5.15], [6.28, 2.21, 4.84], [9.89, 5.89, 4.83], [8.24, 4.97, 8.0], [5.92, 0.5, 10.83]], "Ta": [[9.01, 6.81, 0.56], [6.07, 7.32, 5.93], [0.5, 7.43, 8.56], [10.39, 10.53, 5.99]], "Ti": [[2.53, 1.25, 4.74], [6.52, 8.29, 2.39], [2.57, 2.94, 2.53], [4.91, 1.81, 6.16], [4.92, 0.4, 9.03], [6.08, 5.62, 0.63], [10.21, 10.39, 9.63], [9.34, 5.04, 6.43], [5.42, 2.74, 3.02], [3.85, 8.43, 1.22], [7.14, 9.61, 7.57], [6.69, 4.07, 5.42], [4.95, 0.04, 1.51], [3.86, 6.54, 8.83], [10.77, 7.44, 5.44], [8.74, 3.65, 10.89], [7.25, 9.73, 10.54]], "Zn": [[5.76, 2.5, 0.01], [8.11, 6.73, 8.8], [1.7, 10.29, 1.95], [2.62, 9.39, 9.76], [3.39, 3.25, 8.49], [1.69, 0.98, 7.8], [9.73, 0.75, 1.18], [0.82, 2.43, 10.61], [6.42, 4.36, 8.69], [0.41, 4.17, 8.57], [9.86, 9.24, 2.67], [4.52, 5.79, 3.39]]}}, "density": {"method": "The volume that VASP's r²SCAN+rVV10 gave after the learned potential's quench.", "known_error": "It was 4% from the measured density (root mean square) in 45 oxide glasses and dense films.", "g_per_cm3": 5.22}, "thermal_conductivity": {"method": "Calculated by the harmonic theory of Allen and Feldman, in r²SCAN+rVV10 without spin, by our plane-wave PAW DFT code. That relaxed the cell's atoms again at its volume, to 0.003 eV/Å, and found its force constants by perturbation theory, at 500 eV and Γ. They were interpolated to 4×4×4 wavevectors, with the long-ranged forces of the Born charges. A mode's diffusivity sums its couplings to the others by the heat flux, and we gave that sum's delta function a Gaussian's standard deviation of 1.1 meV, which is four spacings of the lower half of the modes. The modes have Bose–Einstein statistics, and the structure is frozen at every temperature. Anharmonicity, the long free paths of sound waves, any electrons' heat and a film's interfaces are left out.", "known_error": "It usually reads low, and it failed its check on films. For about 55 bulk oxide glasses at room temperature, it gave a median 0.8 of the measured value, and 0.65 to 1.1 for eight in ten. About a quarter of those were measured as diffusivities, which we multiplied by our own heat capacities. For 19 oxide and nitride films the median was 0.8 too, but that range was 0.5 to 1.6, and it predicted the changes between one laboratory's films no better than assuming none. In–Zn and In–Ga–Zn oxides read 0.45 to 0.75, and no oxide of Hf or Zr could be checked. Other temperatures are nearly unchecked, and the cold values can be much lower still, as Si₃N₄'s was at 100 K.", "at_300_k_w_per_m_k": 0.731, "along_x_y_and_z_at_300_k_w_per_m_k": [0.702, 0.767, 0.726], "by_temperature_w_per_m_k": {"100 K": 0.374, "150 K": 0.505, "200 K": 0.605, "250 K": 0.678, "300 K": 0.731, "400 K": 0.8, "500 K": 0.838, "600 K": 0.862}}, "dielectric_response": {"method": "Perturbation theory in r²SCAN+rVV10 by our DFT code, on a shifted 2×2×2 mesh, with the ions' part from the harmonic modes at Γ. One soft mode can dominate that part in a cell.", "known_error": "These weren't themselves checked against measurements. In 356 oxide cells both constants were a median 2% above those of a method in VASP, whose static constant erred by about 25% against measured oxides. That one was 1.6 to 1.8 times too high for five of nine films with much La or Zr, and only 0.4 to 0.6 of the four highest measured constants, those of Nb₂O₅, SrTa₂O₆, LaLuO₃ and a bismuth borate.", "electronic_dielectric_constant": 4.4, "static_dielectric_constant": 17.8, "mean_born_charges_e": {"Ba": 2.86, "O": -2.34, "Ta": 6.06, "Ti": 4.5, "Zn": 2.27}}, "run_times": ["r²SCAN+rVV10 relaxation, perturbation theory with a field and Allen–Feldman sums in our DFT code (101 atoms): 547 s on 16 vCPUs (AMD EPYC)."]}